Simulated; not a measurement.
{"formula": "CaPdIrO6", "space_group": "P-31c", "property": "electronic permittivity and Born charges", "method": {"name": "HSE06 perturbation theory, with the ions held, on the structure from r²SCAN, in its magnetic order", "program": "dft", "known_error": "In our tests of HSE06 on 15 magnetic insulators, beside four in which it gave no value or didn't finish, the electronic permittivity was typically 6% from the measured one, and no crystal's mean error was much over 10%, except in two compounds of Eu, whose values were 20 and 51% too high, but no tested crystal had a moment on a 4d or 5d metal."}, "notes": ["The indices and the reflectance, at normal incidence, hold well below the gap and above the vibrations, and the polarisability is by Clausius and Mossotti's relation. A single permittivity is a mean over directions, and the single index and the reflectance follow from the mean electronic permittivity. The principal indices are listed lowest first, and the birefringence is their spread.", "Tensors have x along a and y in the plane of a and b, and a Born tensor is that of the atom at its site's listed position, with a row for each direction of the field.", "The structure's stability wasn't tested in HSE06.", "The values leave out spin–orbit coupling.", "The remaining notes are on the crystal's structure and ground state.", "The magnetic orders were compared without spin–orbit coupling, which is strong on Ir, and can change which is lowest.", "r²SCAN can choose the wrong magnetic order, or give one to a crystal that really has none."], "caution": "Some of these results are doubtful; see the notes after them.", "structure": {"cell": {"a": 5.168, "c": 9.963}, "sites": [["Ca", "2b", 0, 0, 0], ["Pd", "2c", "1/3", "2/3", 0.25], ["Ir", "2d", "2/3", "1/3", 0.25], ["O", "12i", 0.0092, 0.3691, 0.6434]], "relaxed_in": "r²SCAN", "starting_structure": "a calculated one from the Alexandria database"}, "values": {"electronic_permittivity": 7.33, "refractive_index": 2.71, "principal_refractive_indices": [2.027, 2.99, 2.99], "birefringence": 0.964, "reflectance_below_the_gap": 0.212, "electronic_polarisability_Å3_per_formula_unit": 18.7, "electronic_permittivity_tensor": [[8.94, 0, 0], [0, 8.94, 0], [0, 0, 4.11]], "born_charges_e": [{"site": "Ca", "mean": 2.95, "tensor": [[2.48, -0.47, 0], [0.47, 2.48, 0], [0, 0, 3.87]]}, {"site": "Pd", "mean": 4.17, "tensor": [[5.76, 0, 0], [0, 5.76, 0], [0, 0, 0.99]]}, {"site": "Ir", "mean": 6.92, "tensor": [[8.42, 0, 0], [0, 8.42, 0], [0, 0, 3.92]]}, {"site": "O", "mean": -2.34, "tensor": [[-3.81, -1.89, -0.65], [-0.34, -1.74, -0.88], [-0.05, -0.74, -1.46]]}]}, "ground_state": {"method": "r²SCAN", "program": "dft", "energy_above_hull_meV_per_atom": 14, "magnetic_order": "antiferromagnetic"}, "notes_on_the_results": {"notes": ["Where the gap without exact exchange is narrow or closed, as it is here, HSE06's electronic permittivity can be far off.", "The remaining notes are on the crystal's structure and ground state.", "Without a U, the gap in r²SCAN of a compound with moments on an open d shell can be several times too narrow."]}, "run_times": {"this_property": ["HSE06 single point (18 atoms, 48 k-points, spin-polarised): 84 s on 16 vCPUs (Intel Xeon).", "HSE06 DFPT permittivity and Born charges with their ground state (18 atoms, 48 k-points, further k-points of its own for the field's response, spin-polarised): 6.0 min on 32 vCPUs (Intel Xeon).", "Together these used 3.6 vCPU-hours."]}}